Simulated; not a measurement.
{"formula": "LiNiPt2O6", "space_group": "C2/m", "property": "relaxed structure and formation energy", "method": {"name": "r²SCAN+U (U = 2.4 eV on Ni)", "program": "our DFT code", "known_error": "On oxides and halides with a U in our tests, it missed measured formation enthalpies by 0.03 eV per atom and volumes by 1% on average. Its competing phases and elements may have used any of our builds. Put on one zero, their energies agreed within 0.13 meV per atom in nine of ten, but about one magnetic run in fifty ended in another state."}, "notes": ["A learned potential took the relaxation's first steps, and DFT finished it. No distortion of lower symmetry was looked for, except any that an order of spins or orbitals brings, so the crystal may be unstable against one.", "The values with spin–orbit coupling rest on a further run, with no atom moved and the spins started along c. All the others leave it out. In our tests on six compounds, our DFT code and VASP differed by 0.01 eV per atom on average in the coupling's effect on the formation energy.", "The hull is built from a list of measured and predicted phases of these elements, in the same method. Most of those were relaxed by a learned potential and then loosely by DFT, which in a few left the potential's cell as it was.", "The energies of the metals with a U, and of O₂, F₂ and Cl₂, each have a shift that is fitted to measured formation enthalpies.", "A label such as O1 counts that element's sites, in the structure's order.", "The formation energy is relative to bcc Li, Ni's fitted energy, fcc Pt and O₂'s fitted energy.", "Our list of phases has no other structure of this formula, so none was compared.", "Its gap is called direct or indirect in the zone of the magnetic cell, which is twice as large as the crystal's primitive cell and folds its bands.", "In our tests on oxides, the gap in r²SCAN with a U missed measured ones by 0.5 eV on average, and was about as often too wide as too narrow.", "r²SCAN+U can choose the wrong magnetic order, or give one to a crystal that really has none."], "caution": "Some of these results are doubtful; see the notes after them.", "structure": {"cell": {"a": 5.313, "b": 9.024, "c": 5.158, "beta": 111.23}, "sites": [["Li", "2a", 0, 0, 0], ["Ni", "2d", 0, 0.5, 0.5], ["Pt", "4h", 0, 0.1673, 0.5], ["O", "4i", 0.2205, 0, 0.7184], ["O", "8j", 0.2375, 0.3434, 0.6991]], "relaxed_in": "r²SCAN+U (U = 2.4 eV on Ni)", "before_relaxation": {"source": "a calculated one, made by putting other elements into a structure from the Materials Project or the Crystallography Open Database and relaxing it with the learned potential PET-OMat", "space_group": "C2/m", "cell": {"a": 5.378, "b": 9.193, "c": 5.209, "beta": 109.27}, "sites": [["Li", "2a", 0, 0, 0], ["Ni", "2d", 0, 0.5, 0.5], ["Pt", "4h", 0, 0.1683, 0.5], ["O", "4i", 0.2119, 0, 0.7129], ["O", "8j", 0.2363, 0.3366, 0.6994]]}}, "values": {"formation_energy_eV_per_atom": -1.012, "energy_above_hull_meV_per_atom": 69, "band_gap_eV": 0.62, "gap_is_direct": false, "least_direct_gap_eV": 0.83, "density_g_per_cm3": 7.95, "volume_Å3_per_atom": 11.53, "magnetic_order": "antiferromagnetic", "kind_of_order_is_decided_in_this_method": false, "net_moment_μB_per_formula_unit": 0.0, "formation_energy_with_spin_orbit_eV_per_atom": -1.028, "band_gap_with_spin_orbit_eV": 0.54, "dimensions_of_bonding": 3, "is_polar": false, "nearest_neighbours_Å": {"Ni–O": 1.93, "Pt–O": 1.99, "Li–O": 2.17}, "neighbours": {"Li": "6 O (2 at 2.17 and 4 at 2.19 Å) [LiO₆ octahedron, angles 81 to 99°]", "Ni": "6 O (4 at 1.93 and 2 at 2.16 Å) [NiO₆ octahedron, uneven bonds, angles 81 to 99°]", "Pt": "6 O (2 at 1.99, 2 at 2.01 and 2 at 2.06 Å) [PtO₆ octahedron, angles 79 to 101°]", "O1": "2 Pt at 1.99 Å, 1 Ni at 2.16 Å and 1 Li at 2.17 Å", "O2": "1 Ni at 1.93 Å, 2 Pt at 2.01 and 2.06 Å and 1 Li at 2.19 Å"}, "shortest_distances_of_other_pairs_Å": {"Li–Ni": 2.96, "Li–Pt": 2.99, "Ni–Pt": 3.0, "Pt–Pt": 3.02}, "lowest_mixture_of_other_formulas": [{"formula": "LiNiPtO4", "space_group": "Imma", "share_of_atoms": 0.7, "formation_energy_eV_per_atom": -1.234, "structure_is_from": "Alexandria"}, {"formula": "PtO2", "space_group": "Pnnm", "share_of_atoms": 0.3, "formation_energy_eV_per_atom": -0.724, "structure_is_from": "the Materials Project"}], "energy_above_that_mixture_meV_per_atom": 69}, "notes_on_the_results": {"notes": ["The lowest orders that were compared lie within 1 meV per magnetic atom of each other, so in this method the crystal would order only below about 10 K, if at all, unless other pairs of spins couple more strongly.", "Through its 6 O, Li shares edges with 2 Ni and 4 Pt, and corners with 2 Ni and 4 Pt. Through its 6 O, Ni shares edges with 2 Li and 6 Pt, and corners with 2 Li. Through its 6 O, Pt shares edges with 2 Li, 3 Ni and 3 Pt, and corners with 2 Li.", "The magnetic order is undecided, since the lowest states are too close to rank with confidence.", "The gap depends on the order: in r²SCAN+U and on the same k-points, another state, with a net moment of 1.0 μB per formula unit, has a gap that is 0.19 eV narrower.", "Occupations of the d shells' natural orbitals, out of 1 for each spin, with U = 2.4 eV on Ni: Ni, majority 1.00 × 3, 0.99, 0.68 and minority 1.00 × 3, 0.32, 0.20.", "The electrons with a U may settle in several states, and this is the lowest that a search found in this cell."]}, "run_times": {"relaxation_and_ground_state": ["Our DFT code, r²SCAN+U single point, 13 runs: from 4 s (10 atoms, 5×5×5 k-mesh, light settings) to 14 s (10 atoms, 144 k-points, spin-polarised, light settings) on 4 vCPUs, summing to 2.0 min.", "Our DFT code, r²SCAN+U single point, 9 runs (spin-polarised): from 6 s (20 atoms, 60 k-points, light settings) to 40 s (20 atoms, 72 k-points, light settings) on 16 vCPUs, summing to 2.5 min.", "Our DFT code, r²SCAN+U search for the lowest filling of the orbitals, 3 runs (spin-polarised, light settings): from 14 s (20 atoms, 12 k-points) to 20 s (10 atoms, 3×3×3 k-mesh) on 4 vCPUs (Intel Xeon), summing to 49 s.", "Our DFT code, r²SCAN+U relaxation (10 atoms, 336 k-points, spin-polarised, 8 steps): 15 s on 16 vCPUs (AMD EPYC).", "Our DFT code, r²SCAN+U single point with band energies, 4 runs (20 atoms, spin-polarised): from 6 s (60 k-points, bands at 13 k-points) to 25 s (196 k-points, bands at 152 k-points) on 16 vCPUs, summing to 72 s.", "Our DFT code, r²SCAN+U+SOC single point with band energies (20 atoms, 60 k-points, bands at 13 k-points): 46 s on 16 vCPUs (Intel Xeon).", "Together these used 87 vCPU-minutes."]}}